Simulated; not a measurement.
{"formula": "Sc2RhAg", "space_group": "P4/mmm", "property": "electric field gradients and quadrupole couplings", "method": {"name": "r²SCAN", "program": "dft", "known_error": "In our tests on 74 crystals, 83 quadrupole couplings of various elements lay typically 10% from the measured ones, and within 25% four times in five, though small ones can be far off."}, "notes": ["The gradients are for atoms at rest. Vzz is the tensor's principal value of largest size. A coupling is the size of eQVzz/h, for the isotope's tabulated quadrupole moment Q (Stone, IAEA, INDC(NDS)-0833, 2021)."], "caution": "Some of these results are doubtful; see the notes after them.", "values": {"sites": {"Sc": {"Vzz_1e21_V_per_m2": -1.58, "asymmetry": 0.43, "Vzz_axis": "at right angles to c", "isotope": "45Sc", "quadrupole_coupling_size_MHz": 8.43, "highest_NQR_line_MHz": 1.77}, "Rh": {"Vzz_1e21_V_per_m2": -1.0, "asymmetry": 0.0}, "Ag": {"Vzz_1e21_V_per_m2": -0.83, "asymmetry": 0.0}}}, "structure": {"cell": {"a": 4.715, "c": 3.255}, "sites": [["Sc", "2e", 0, 0.5, 0.5], ["Rh", "1a", 0, 0, 0], ["Ag", "1c", 0.5, 0.5, 0]], "relaxed_in": "r²SCAN", "starting_structure": "a calculated one from the Alexandria database"}, "ground_state": {"method": "r²SCAN", "program": "dft", "energy_above_hull_meV_per_atom": 58, "magnetic_order": "none"}, "notes_on_the_results": {"notes": ["At Rh and Ag, a coarser mesh of k-points may change the gradient by up to a quarter, or by 0.04 × 10²¹ V/m² where it is small.", "The remaining notes are on the crystal's structure and ground state.", "Another structure of this formula, one from Alexandria in space group P4/mmm too but with its atoms arranged differently, lies 46 meV per atom below the crystal."]}, "run_times": {"this_property": ["r²SCAN single point with electric field gradients (4 atoms, 13,872 k-points): 15 s on 16 vCPUs (Intel Xeon).", "r²SCAN single point with electric field gradients (4 atoms, 5,184 k-points): 16 s on 4 vCPUs (Intel Xeon).", "Together these used 5.1 vCPU-minutes."]}}